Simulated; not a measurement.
{"formula": "Na2Hf(PO4)2", "space_group": "P-3", "property": "electric field gradients and quadrupole couplings", "method": {"name": "r²SCAN", "program": "dft", "known_error": "In our tests on 74 crystals, 83 quadrupole couplings of various elements lay typically 10% from the measured ones, and within 25% four times in five, though small ones can be far off."}, "notes": ["The gradients are for atoms at rest. Vzz is the tensor's principal value of largest size. A coupling is the size of eQVzz/h, for the isotope's tabulated quadrupole moment Q (Stone, IAEA, INDC(NDS)-0833, 2021). A site's number counts its element's sites in the structure's order.", "Spin–orbit coupling is left out, which can move the gradients at and beside Hf. In our tests it moved some heavy elements' by next to nothing, and Bi's in Bi₂Se₃ by over half.", "The remaining notes are on the crystal's structure and ground state.", "The gap in r²SCAN is typically 20 to 30% too narrow, by our tests."], "values": {"sites": {"Na": {"Vzz_1e21_V_per_m2": -1.84, "asymmetry": 0.0, "Vzz_axis": "along c (towards a neighbouring O)", "isotope": "23Na", "quadrupole_coupling_size_MHz": 4.62, "highest_NQR_line_MHz": 2.31}, "Hf": {"Vzz_1e21_V_per_m2": -5.28, "asymmetry": 0.0, "isotope": "177Hf", "quadrupole_coupling_size_MHz": 430, "highest_NQR_line_MHz": 92.2}, "P": {"Vzz_1e21_V_per_m2": -3.25, "asymmetry": 0.0}, "O1": {"Vzz_1e21_V_per_m2": 7.33, "asymmetry": 0.0, "isotope": "17O", "quadrupole_coupling_size_MHz": 4.54, "highest_NQR_line_MHz": 1.36}, "O2": {"Vzz_1e21_V_per_m2": 8.9, "asymmetry": 0.23, "isotope": "17O", "quadrupole_coupling_size_MHz": 5.51, "highest_NQR_line_MHz": 1.64}}}, "structure": {"cell": {"a": 4.985, "c": 8.376}, "sites": [["Na", "2d", "1/3", "2/3", 0.3464], ["Hf", "1a", 0, 0, 0], ["P", "2d", "1/3", "2/3", 0.7888], ["O", "2d", "1/3", "2/3", 0.61], ["O", "6g", 0.059, 0.3608, 0.8537]], "relaxed_in": "r²SCAN", "starting_structure": "a calculated one, made by putting other elements into a structure from the Materials Project or the Crystallography Open Database and relaxing it with the learned potential PET-OMat"}, "ground_state": {"method": "r²SCAN", "program": "dft", "energy_above_hull_meV_per_atom": 12, "magnetic_order": "none"}, "run_times": {"this_property": ["r²SCAN single point with electric field gradients (13 atoms, 243 k-points): 9 s on 4 vCPUs (AMD EPYC)."]}}